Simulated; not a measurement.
{"material": "amorphous SiO₂/largely crystalline HfO₂ with an oxide layer of 75% Po and 25% In", "family": "dipole layers between amorphous silica and largely crystalline hafnia", "design": {"dopant": "Po", "codopant": "In", "share": 25}, "added_cations_1e14_per_cm2": {"In": 1.81, "Po": 5.44}, "method": "Learned potentials made this structure. NEP89 quenched the two films, and PET-MAD relaxed them, and then, with every mass set to 25 u, melted the middle of the stack at 5000 K, held it at 3200 K for 4.5 ps, cooled it to 1400 K in 9 ps and then to 100 K, and relaxed it. r²SCAN at 500 eV (PAW, Γ point, dipole correction) then relaxed it for up to 12 steps, towards 0.12 eV/Å. Atoms tagged 0 stayed where the potentials put them, and those tagged 2 moved as one body. The undoped stacks' and crystalline oxides' values were calculated beforehand in the DFT code, with the same PAW files. A threshold shift is the vacuum step of a blank, which is the same stack with a layer of HfO₂, less this stack's.", "check_against_measurements": "This method missed its check: for six elements, differences between mean shifts were 0.32 V off, where 0.25 was allowed and predicting no change gives 0.44. That supports a large change's direction, and not its size. The other quantities are unchecked. No measured shift was compared for In. No measured shift was compared for Po.", "limits": "There is no silicon channel, gate metal or fixed charge, and the layer was put at the interface by hand. The potentials have no explicit long-range electrostatics. PET-MAD's energies favour large dipoles more than r²SCAN's do, so it probably exaggerates differences between layers. The slab's free faces can set its gap. The melt's height is fixed by an assumed volume for each oxide, which the added thickness mostly repeats.", "note": "This is one small glass. Its step scatters from glass to glass by 0.6 to 1.2 V, depending on the layer, so only the mean of many is a prediction. A state's shares are as the DFT code divides it among the atoms, and another division would give other shares.", "zero_of_the_shifts": "The blank only adds HfO₂ to HfO₂, which should shift nothing, yet its vacuum step lies 0.26 ± 0.05 V from that of the stack with no layer, for an unknown cause. So the zero of these shifts is unsure by about that much, and those from the blank were mostly more negative than the measured ones.", "threshold_shift_of_all_cells_V": {"mean": -0.716, "standard_error": 0.068, "cells": 125, "mean_from_the_stack_with_no_layer": -0.455}, "r2SCAN": {"vacuum_step_hafnia_less_silica_eV": 0.058, "slab_gap_eV": 2.985, "highest_filled_state_shares": {"O": 0.84, "Si": 0.0, "Hf": 0.04, "Po": 0.11, "In": 0.0}, "lowest_empty_state_shares": {"O": 0.43, "Si": 0.02, "Hf": 0.0, "Po": 0.53, "In": 0.01}, "threshold_shift_V": -1.325, "largest_force_left_eV_per_angstrom": 0.627, "dopants": {"In": {"effective_coordination_number": 4.26, "oxygen_bond_angstrom": 2.083, "share_of_its_oxygens_on_Si": 0.38, "share_of_its_oxygens_on_Hf": 0.12}, "Po": {"effective_coordination_number": 3.8, "oxygen_bond_angstrom": 2.086, "share_of_its_oxygens_on_Si": 0.55, "share_of_its_oxygens_on_Hf": 0.32}}, "Si_O_Si_bridges": 38, "oxygens_on_one_Si": 20, "O_O_bonds": 0}, "structure_from_the_learned_potentials": {"cell_angstrom": [10.5, 10.5, 30.0], "elements": "O O Si O O O O O O Si Si O Si Si Si O O O Si O O O Si O O O Si Si O O Si O O O Si O Si O O Si O O O O O Si O Si O Si Si O O Si Si Si O O O O O Si O O O O Si Si O O O O Hf O O Hf Hf O O Hf O O O Hf O O O O O O O O O Hf O O O Hf Hf O O Hf O Hf O O Hf O Hf O Hf O O O Hf O Hf Hf O O O O O Hf Hf O Hf Hf Hf Hf O O O O O O Hf O O O O Hf O O O O O O O Po In Po O Po In O O Po O O O O O Po O O Po", "tags": "01111011100000101111101111100001011011100010001001100011011011101101010121122121111122211211222211222111122221212111122222112112111111221122222211111111111111111111111", "positions_angstrom": [[4.499, 5.243, 8.246], [2.165, 2.936, 9.662], [5.613, 2.913, 13.809], [0.868, 6.873, 12.367], [1.819, 4.338, 14.57], [5.368, 9.921, 8.076], [1.956, 3.854, 17.15], [8.957, 0.387, 10.534], [0.234, 8.245, 10.288], [0.792, 3.009, 8.897], [7.914, 2.068, 6.622], [8.447, 5.785, 8.756], [2.76, 0.124, 5.882], [0.438, 2.083, 6.112], [10.122, 7.569, 11.644], [2.792, 8.955, 5.468], [6.253, 6.279, 10.065], [1.084, 0.332, 10.026], [5.419, 1.408, 16.294], [8.821, 6.646, 11.168], [9.521, 4.242, 13.8], [0.823, 3.657, 5.727], [7.829, 6.83, 9.828], [6.148, 1.149, 10.067], [7.416, 9.642, 19.041], [2.332, 1.655, 14.092], [3.101, 3.047, 10.935], [3.788, 9.513, 8.269], [1.086, 4.467, 8.178], [6.609, 2.054, 5.617], [2.963, 7.455, 6.299], [8.059, 8.373, 9.371], [4.731, 3.863, 5.992], [5.64, 2.604, 12.207], [5.313, 4.935, 9.668], [4.02, 1.155, 5.463], [0.995, 4.177, 15.938], [1.65, 8.505, 14.472], [8.683, 6.888, 17.649], [8.201, 5.135, 7.298], [9.337, 1.757, 5.869], [6.716, 5.608, 6.73], [10.356, 1.824, 12.389], [8.079, 3.522, 7.326], [2.84, 0.066, 7.501], [6.01, 0.874, 8.492], [6.42, 3.727, 9.801], [5.057, 2.26, 6.15], [9.622, 5.495, 6.528], [9.481, 1.869, 11.046], [6.544, 2.504, 10.875], [3.342, 8.028, 7.776], [1.396, 0.926, 5.422], [5.08, 5.308, 6.717], [2.513, 0.077, 10.758], [9.055, 5.726, 16.577], [7.493, 1.018, 7.813], [1.568, 10.003, 16.923], [2.39, 3.555, 12.258], [1.676, 6.366, 6.316], [4.15, 4.298, 10.615], [7.875, 10.413, 16.23], [10.018, 2.828, 9.853], [4.261, 6.503, 5.919], [3.461, 9.611, 9.843], [5.902, 1.602, 14.713], [0.707, 5.04, 6.666], [2.657, 3.178, 13.815], [0.707, 1.94, 7.694], [3.392, 1.418, 11.101], [5.08, 1.998, 7.762], [2.266, 9.698, 12.129], [8.983, 4.612, 23.039], [5.414, 10.113, 20.965], [8.851, 7.26, 20.403], [3.732, 2.025, 24.145], [7.232, 2.026, 24.147], [6.836, 3.89, 14.227], [5.481, 5.974, 24.52], [1.959, 8.944, 19.187], [1.884, 10.12, 20.884], [6.156, 6.844, 13.487], [8.71, 4.244, 17.095], [9.108, 8.503, 18.809], [0.228, 8.748, 22.763], [8.984, 3.17, 24.569], [3.731, 8.747, 22.76], [5.421, 4.905, 20.958], [5.671, 7.663, 16.731], [3.735, 6.026, 22.561], [8.721, 1.984, 20.087], [3.946, 0.901, 16.382], [7.226, 8.746, 22.762], [8.976, 9.86, 23.046], [7.229, 6.028, 22.561], [8.977, 0.726, 24.519], [2.04, 4.913, 20.861], [0.314, 6.287, 20.435], [5.479, 9.864, 23.05], [7.236, 3.497, 22.753], [1.98, 3.167, 24.563], [0.111, 1.009, 20.442], [8.579, 1.35, 16.379], [5.324, 3.52, 18.94], [9.012, 4.766, 20.899], [0.232, 6.028, 22.56], [5.484, 4.614, 23.038], [5.48, 0.729, 24.526], [0.228, 7.271, 24.15], [9.043, 10.102, 21.006], [3.73, 7.272, 24.149], [3.546, 10.206, 18.938], [8.976, 8.416, 24.574], [5.746, 2.001, 20.194], [9.088, 3.688, 18.991], [2.047, 7.437, 20.704], [7.243, 5.938, 20.487], [0.23, 2.024, 24.143], [1.979, 5.972, 24.516], [3.734, 3.496, 22.751], [1.98, 0.725, 24.516], [0.228, 0.777, 22.56], [7.167, 4.483, 19.108], [7.212, 0.551, 20.476], [7.226, 7.271, 24.15], [8.246, 6.322, 15.228], [2.019, 3.613, 19.126], [1.979, 9.859, 23.044], [0.055, 0.761, 17.064], [3.742, 6.255, 20.361], [0.131, 5.56, 16.13], [0.438, 7.614, 18.838], [0.227, 2.232, 18.551], [3.484, 7.616, 18.701], [3.737, 0.777, 22.562], [1.979, 8.415, 24.572], [3.727, 0.986, 20.406], [0.245, 4.83, 19.053], [7.227, 0.777, 22.563], [0.232, 3.497, 22.749], [5.477, 8.418, 24.578], [1.983, 4.611, 23.038], [8.98, 5.974, 24.518], [5.482, 3.172, 24.564], [8.046, 2.531, 11.474], [3.766, 4.878, 18.929], [1.822, 2.131, 20.616], [0.204, 2.665, 15.739], [5.735, 7.185, 19.85], [9.306, 2.302, 14.19], [5.958, 8.331, 14.829], [2.779, 7.907, 12.914], [10.463, 0.157, 14.858], [5.283, 8.69, 18.416], [2.667, 10.435, 15.15], [9.092, 9.546, 16.94], [3.624, 2.377, 18.946], [9.862, 9.696, 9.213], [4.104, 9.067, 14.163], [4.211, 3.579, 14.152], [7.756, 9.567, 14.815], [9.497, 8.682, 12.682], [0.064, 10.167, 18.92], [9.983, 8.701, 14.69], [6.341, 0.058, 16.724], [5.804, 2.674, 17.208], [7.742, 5.526, 13.406]]}, "structure_after_r2SCAN": {"cell_angstrom": [10.5, 10.5, 30.0], "elements": "O O Si O O O O O O Si Si O Si Si Si O O O Si O O O Si O O O Si Si O O Si O O O Si O Si O O Si O O O O O Si O Si O Si Si O O Si Si Si O O O O O Si O O O O Si Si O O O O Hf O O Hf Hf O O Hf O O O Hf O O O O O O O O O Hf O O O Hf Hf O O Hf O Hf O O Hf O Hf O Hf O O O Hf O Hf Hf O O O O O Hf Hf O Hf Hf Hf Hf O O O O O O Hf O O O O Hf O O O O O O O Po In Po O Po In O O Po O O O O O Po O O Po", "tags": "01111011100000101111101111100001011011100010001001100011011011101101010121122121111122211211222211222111122221212111122222112112111111221122222211111111111111111111111", "positions_angstrom": [[4.499, 5.243, 8.246], [2.194, 2.88, 9.603], [5.261, 2.916, 13.88], [0.73, 6.687, 12.558], [1.446, 4.271, 14.668], [5.368, 9.921, 8.076], [1.383, 3.807, 17.315], [8.904, 0.452, 10.621], [0.02, 8.349, 10.834], [0.792, 3.009, 8.897], [7.914, 2.068, 6.622], [8.447, 5.785, 8.756], [2.76, 0.124, 5.882], [0.438, 2.083, 6.112], [9.896, 7.343, 11.977], [2.792, 8.955, 5.468], [6.205, 6.192, 10.118], [1.081, 0.238, 10.137], [4.87, 1.502, 16.502], [8.707, 6.44, 11.252], [9.049, 4.331, 13.811], [0.823, 3.657, 5.727], [7.788, 6.742, 9.904], [6.091, 1.104, 10.082], [6.757, 9.525, 19.328], [2.024, 1.665, 14.077], [2.961, 3.058, 10.985], [3.788, 9.513, 8.269], [1.086, 4.467, 8.178], [6.609, 2.054, 5.617], [2.963, 7.455, 6.299], [8.02, 8.299, 9.527], [4.731, 3.863, 5.992], [5.55, 2.504, 12.305], [5.204, 4.906, 9.716], [4.02, 1.155, 5.463], [0.554, 4.134, 16.012], [1.149, 8.711, 14.419], [8.413, 7.105, 17.608], [8.201, 5.135, 7.298], [9.337, 1.757, 5.869], [6.716, 5.608, 6.73], [10.139, 1.965, 12.515], [8.079, 3.522, 7.326], [2.84, 0.066, 7.501], [6.01, 0.874, 8.492], [6.235, 3.65, 9.833], [5.057, 2.26, 6.15], [9.622, 5.495, 6.528], [9.389, 1.958, 11.106], [6.406, 2.456, 10.932], [3.342, 8.028, 7.776], [1.396, 0.926, 5.422], [5.08, 5.308, 6.717], [2.535, 0.038, 10.843], [8.64, 5.778, 16.711], [7.493, 1.018, 7.813], [0.845, 10.148, 16.763], [2.058, 3.561, 12.204], [1.676, 6.366, 6.316], [4.021, 4.331, 10.7], [7.284, 10.517, 16.339], [10.043, 2.827, 9.893], [4.261, 6.503, 5.919], [3.481, 9.651, 9.841], [5.362, 1.676, 14.909], [0.707, 5.04, 6.666], [2.285, 3.195, 13.789], [0.707, 1.94, 7.694], [3.311, 1.448, 11.209], [5.08, 1.998, 7.762], [2.438, 9.635, 12.2], [8.343, 4.538, 23.311], [4.772, 10.052, 21.196], [8.179, 7.176, 20.482], [3.091, 1.951, 24.417], [6.591, 1.952, 24.419], [6.455, 3.914, 14.325], [4.84, 5.9, 24.792], [1.377, 8.822, 19.658], [1.271, 10.09, 21.228], [5.568, 6.75, 13.782], [8.211, 4.369, 17.338], [8.578, 8.561, 19.009], [-0.413, 8.674, 23.035], [8.344, 3.096, 24.841], [3.091, 8.674, 23.032], [4.778, 4.808, 21.197], [5.309, 7.592, 17.229], [3.095, 5.952, 22.833], [8.092, 1.917, 20.271], [3.385, 1.01, 16.594], [6.585, 8.672, 23.034], [8.336, 9.786, 23.318], [6.589, 5.954, 22.833], [8.337, 0.652, 24.791], [1.404, 4.837, 21.104], [-0.334, 6.209, 20.731], [4.839, 9.79, 23.321], [6.596, 3.423, 23.025], [1.34, 3.093, 24.834], [-0.517, 0.947, 20.673], [7.986, 1.47, 16.282], [4.712, 3.51, 19.214], [8.394, 4.715, 21.154], [-0.408, 5.954, 22.832], [4.844, 4.54, 23.31], [4.84, 0.655, 24.798], [-0.412, 7.197, 24.421], [8.443, 10.03, 21.225], [3.09, 7.198, 24.421], [2.837, 10.18, 19.194], [8.335, 8.342, 24.846], [5.166, 1.929, 20.396], [8.469, 3.694, 19.224], [1.411, 7.357, 21.12], [6.603, 5.895, 20.768], [-0.41, 1.95, 24.415], [1.339, 5.898, 24.788], [3.094, 3.422, 23.023], [1.339, 0.651, 24.788], [-0.413, 0.703, 22.832], [6.56, 4.492, 19.335], [6.594, 0.495, 20.748], [6.586, 7.198, 24.422], [7.765, 6.331, 15.379], [1.4, 3.58, 19.327], [1.339, 9.785, 23.316], [-0.57, 0.889, 17.172], [3.111, 6.171, 20.662], [-0.326, 5.518, 16.152], [-0.147, 7.582, 19.209], [-0.431, 2.243, 18.726], [2.887, 7.568, 19.089], [3.097, 0.703, 22.834], [1.339, 8.341, 24.844], [3.09, 0.942, 20.659], [-0.366, 4.815, 19.293], [6.587, 0.704, 22.835], [-0.408, 3.423, 23.021], [4.836, 8.344, 24.85], [1.343, 4.537, 23.31], [8.34, 5.9, 24.79], [4.842, 3.098, 24.836], [7.928, 2.608, 11.438], [3.134, 4.851, 19.165], [1.159, 2.082, 20.802], [-0.3, 2.672, 15.772], [5.114, 7.175, 20.214], [8.864, 2.372, 14.161], [5.517, 8.098, 15.293], [2.507, 7.871, 13.206], [9.733, 0.193, 14.798], [4.692, 8.688, 18.821], [2.249, 10.517, 15.256], [8.462, 9.828, 17.267], [3.028, 2.36, 19.233], [9.84, 9.616, 9.503], [3.685, 8.937, 14.623], [3.852, 3.643, 13.997], [7.197, 9.433, 15.104], [9.032, 8.137, 13.134], [-0.391, 10.142, 19.117], [9.585, 8.732, 15.014], [5.799, 0.178, 16.96], [5.222, 2.767, 17.429], [7.274, 5.602, 13.554]]}, "run_times": ["melt and quench of 2 cells with the learned potential PET-MAD, 64 runs (167 atoms): 2,156 to 4,934 s each on 4 vCPUs (AMD EPYC, Intel Xeon).", "r²SCAN relaxation, 125 runs (167 atoms): 555 to 2,486 s each on 16 vCPUs (AMD EPYC, Intel Xeon).", "HSE06 single point, 4 runs (167 atoms): 668 to 1,699 s each on 16 vCPUs (AMD EPYC, Intel Xeon)."]}